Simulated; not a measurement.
{"formula": "Cu3VTe4", "space_group": "P-43m", "property": "point defect", "of": {"defect": "Mo on V's site"}, "method": {"name": "HSE06 supercell at one k-point, with the atoms held where r²SCAN+rVV10 left them after a search in PBEsol, and corrected for its size", "program": "VASP 6.6.1, with our DFT code for the band gap and the permittivities, and pydefect 0.10.1 for the correction", "known_error": "Twenty donors' levels were 0.13 eV from measured ones on average, but the eight deeper than 0.1 eV were 0.3 off and the worst 1.2."}, "notes": ["Charges from +1 to −1 were calculated, in a supercell of 48 atoms whose images lie 10.1 Å apart. There, at one mean-value k-point, away from Γ, VASP relaxed twelve defect structures with PBEsol, and then, with r²SCAN+rVV10, the best at each charge that the defect held. A relaxation stops, often at its first step in the second functional, once it is predicted to gain under 4 meV more in the first or 8 meV in the second, and that gain is counted. One that runs out of steps may have up to 50 meV left. The size correction (after Kumagai and Oba) uses a static permittivity of 11.4.", "Each charge's spin was chosen at a k-point that splits degenerate levels, and in PBEsol unless another came close there, so a higher one may be the true one. Only the nearest neighbours are listed, so longer bonds may be left out.", "The remaining notes are on the crystal's structure and ground state.", "r²SCAN+rVV10 puts Cu's and Ag's filled d levels too high, so such a compound's gap is typically 0.6 to 1.1 eV too narrow, and can close."], "caution": "Some of these results are doubtful; see the notes after them.", "values": {"host_band_gap_eV": 1.1, "stable_charges": null, "transition_levels": [{"charges": "+1/0", "above_valence_band_eV": null, "below_conduction_band_eV": null}, {"charges": "0/-1", "above_valence_band_eV": null, "below_conduction_band_eV": null}]}, "structure": {"cell": {"a": 5.846}, "sites": [["Cu", "3c", 0, 0.5, 0.5], ["V", "1b", 0.5, 0.5, 0.5], ["Te", "4e", 0.2467, 0.2467, 0.2467]], "relaxed_in": "r²SCAN+rVV10", "starting_structure": "a calculated one from the Materials Project"}, "ground_state": {"method": "r²SCAN+rVV10", "program": "our DFT code", "energy_above_hull_meV_per_atom": 0, "magnetic_order": "none"}, "notes_on_the_results": {"notes": ["VASP then ran HSE06 on three of the defect's structures and on the perfect cell, with the atoms held. Those are the states that were stable in r²SCAN or might become so, with any other spin that lay lowest in PBEsol but that neither of the two could hold, and the hybrid hasn't tested any other charge. The valence-band top is the perfect cell's highest level, moved by r²SCAN's step from its k-point to the true top, and the gap of 1.1 eV is HSE06's by our DFT code. These values leave out spin–orbit coupling, which narrows the ground state's gap by 0.09 eV.", "A carrier that is widely spread in r²SCAN isn't shown to be localised in the hybrid. In so small a cell its exchange with itself and the size correction then make its level too deep, so that isn't settled.", "As the Fermi level rises through the gap, the defect's charge seems to go from +1 to 0, then −1. (+1/0) isn't settled, and came out 0.36 eV above the valence-band top and 0.74 eV below the conduction-band bottom. (0/−1) isn't settled, and came out 0.49 eV above the valence-band top and 0.60 eV below the conduction-band bottom.", "Counting from the valence-band top, the study from r²SCAN+rVV10's energies, in the same gap, has (+1/0) at 0.78 eV; (0/−1) at 0.93 eV.", "At a charge of +1, it has 4 Te at 2.60 Å and 6 Cu at 2.92 Å, where V had 4 Te at 2.56 Å and 6 Cu at 2.92 Å. At a charge of 0, with one unpaired electron and 65% of the atoms' spin on five V, it has 4 Te at 2.61 Å and 6 Cu at 2.93 Å, where V had 4 Te at 2.56 Å and 6 Cu at 2.92 Å. At a charge of −1, with two unpaired electrons and 70% of the atoms' spin on five V, it has 4 Te at 2.62 Å and 6 Cu at 2.93 Å, where V had 4 Te at 2.56 Å and 6 Cu at 2.92 Å.", "Where Mo has a partly filled d or f shell, its levels are less sure, since its structures and spins come from semilocal functionals, and a hybrid too can misplace such a shell. At a charge of 0 and −1 the host's own atoms have taken moments in the hybrid, which the runs without spin lack. That can make it far too stable, so these levels and energies can't be trusted. At a charge of −1 the extra electrons spread widely from each of the search's usual starting structures that settled in PBEsol, whose conduction band lies too low. So four distorted starting structures were relaxed again at a k-point where that band lies 0.11 eV higher. None gave a settled structure with those electrons localised in the gap. A DX centre isn't ruled out."]}, "run_times": {"this_property": ["Our DFT code, r²SCAN single point, 2 runs (8 atoms): 5 s (54 k-points) and 9 s (256 k-points) on 4 vCPUs (Intel Xeon).", "Our DFT code, r²SCAN single point with band energies (8 atoms, 108 k-points, bands at 51 k-points): 8 s on 16 vCPUs (Intel Xeon).", "Our DFT code, r²SCAN single point with band energies, 2 runs (8 atoms): 7 s (108 k-points, bands at 44 k-points) and 7 s (5×5×5 k-mesh, bands at 4 k-points) on 4 vCPUs.", "Our DFT code, HSE06 single point with band energies (8 atoms, 5×5×5 k-mesh, bands at 4 k-points): 96 s on 16 vCPUs (AMD EPYC).", "Our DFT code, HSE06 single point (8 atoms, 5×5×5 k-mesh): 23 s on 16 vCPUs (AMD EPYC).", "Our DFT code, r²SCAN DFPT Γ-point phonons, permittivity and Born charges with their ground state (8 atoms, 108 k-points, further k-points of its own for the field's response): 1.8 min on 4 vCPUs (Intel Xeon 6975P-C).", "pydefect, finite-size charge corrections, 15 runs: 2 to 3 s each on 4 vCPUs (AMD EPYC), summing to 35 s.", "Its runs, timed or not, include those on the perfect crystal, and the semilocal search for the defect's structures."]}}